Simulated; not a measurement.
{"subject": "Diffusion of one Fe adatom at a close-packed step of Nb(110)", "series": ["Adatoms at a close-packed step of Nb(110), in which the adatom changes", "Fe adatoms at a close-packed step of metals' bcc (110) faces, in which the substrate's metal changes"], "substrate": "The cell has Nb₈₀ and one adatom, in 11.33 × 12.24 Å at 90°, and is 25.0 Å high. It was cut from the bcc crystal (a = 3.271 Å in PBEsol), with close-packed rows along x, and its lowest 40 atoms are held. The slab is the vicinal (5 4 1) face, whose straight steps have no kinks and lie only four or five rows apart. The clean slab was relaxed in each semilocal method, also from one random shake, which found nothing lower by over 0.02 eV. No other reconstruction was tried, whatever the real face does.", "method": {"PBEsol": "Plane-wave PAW in the DFT code, with a cutoff of 420 eV (the middle of a smooth one), 3 × 3 k-points centred on Γ, Gaussian smearing of 0.15 eV extrapolated to zero, and a dipole correction. Spin is collinear, with a free moment. Each site and saddle is converged to 0.03 eV/Å on DFT's own forces, and each saddle's DFT curvature along its path is negative or nearly zero, unless a doubt says otherwise. Forces had an SCF tolerance of 1e-6 eV an atom, which is looser than the default. Each energy had the default, and the program's search for lower electronic states. In a magnetic slab that search keeps the order of the slab's moments.", "r²SCAN+rVV10": "Converged in the same way at its own lattice constant (+0.7%), with a cutoff of 510 eV. Its points began at PBEsol's, and it had no search of its own for other sites or paths.", "RPBE": "Converged in the same way at its own lattice constant (+1.8%), with a cutoff of 420 eV. Its points began at PBEsol's, and it had no search of its own for other sites or paths.", "search": "The learned potential PET-OMat-S v1.0.0, corrected to this case's 65 PBEsol points, proposed the structures. From 26 unlike places it found 4 sites and traced 5 paths between sites, and 2 exchanges with one surface atom, of which DFT followed the lowest if it came within about 0.6 eV of the hops. Every energy here is DFT's, but which sites a saddle joins, and the stability of each point in other directions, rest on that corrected potential.", "left_out": "The energies have no zero-point or thermal part, and no spin–orbit coupling. The cell is neutral, and the surface has no defects but those named."}, "known_errors": ["Against 5 measured barriers along steps, r²SCAN+rVV10's median error is 35% (0.27 eV), and against 10 measured Ehrlich–Schwoebel barriers it is 0.15 eV (120% of their mean size), with 0.68 eV the worst. PBEsol's are 39% and 136%, and RPBE's 30% and 98%. Always guessing the median measured value would err by 18% and 0.05 eV (44%), so both miss our marks. It was noticed afterwards that one measured descent probably counts from a trap at the step's brink. Counted so, r²SCAN+rVV10's median error falls to 0.10 eV (85%), which still misses. Real steps have kinks, at which descent can be easier. On flat faces, mostly of metals, r²SCAN+rVV10's barriers have a median error of 26% against 87 measurements, which misses our mark of 20%.", "Against 26 measured adsorption energies of metal atoms, nearly all on metals, r²SCAN+rVV10's median error is 26% (0.53 eV; always guessing the measured median gives 15%), and it binds too strongly in 21. That misses our mark of 10%.", "A harder search from other starts, begun on another potential, was made for 7 random cases of this sort (1 slower one had not ended, and may do worse). It changed none of 27 barriers by over 0.03 eV, and 1 more had a value in only one of the searches. Rearranged structures are only met by chance, and it met one over 0.1 eV below the usual search's lowest in none of those cases.", "In 4 random cases at steps, one more layer with a finer k-mesh and more vacuum changed barriers by a mean of 0.02 eV (4% of their mean size) and at most 0.05 eV, and adsorption energies by a mean of 0.01 eV (1% or less of their mean size) and at most 0.01 eV. It changed one case's Ehrlich–Schwoebel barriers by more, from +0.09 to -0.06 eV by a hop, and from -0.07 to -0.16 by exchange. Wider terraces weren't tried. "], "meanings": "An adsorption energy is from the clean slab and the free atom, and is negative where the atom binds. The terrace's hop runs along the step, between the first and second rows behind the edge's own. A barrier for descending counts from the lowest site at the brink, or from the terrace's if the brink has none. An Ehrlich–Schwoebel barrier is the descent's saddle less that of the terrace's hop. In an exchange the adatom takes the place of an atom of the edge, and pushes it out to the step's foot. Exchange on the terrace and along the foot isn't covered, though on some (100) faces it is the terrace's easier move.", "doubts": ["Some of these results are doubtful; see the notes after them."], "energies_eV": {"barrier for hopping on the terrace": {"PBEsol": 0.344, "r²SCAN+rVV10": 0.274, "RPBE": 0.292}, "barrier for hopping along the step's foot": {"PBEsol": 0.392, "r²SCAN+rVV10": 0.368, "RPBE": 0.356}, "barrier for descending by a hop": {"PBEsol": 1.216, "r²SCAN+rVV10": 1.09, "RPBE": 1.018}, "Ehrlich–Schwoebel barrier, by a hop": {"PBEsol": 0.805, "r²SCAN+rVV10": 0.832, "RPBE": 0.707}, "barrier for descending by exchange": {"PBEsol": 0.227, "r²SCAN+rVV10": 0.361, "RPBE": 0.353}, "Ehrlich–Schwoebel barrier, by exchange": {"PBEsol": -0.184, "r²SCAN+rVV10": 0.103, "RPBE": 0.042}, "energy at the step's foot, from the terrace": {"PBEsol": -0.797, "r²SCAN+rVV10": -0.747, "RPBE": -0.648}, "adsorption energy at the step's foot": {"PBEsol": -5.27, "r²SCAN+rVV10": -4.526, "RPBE": -4.064}, "adsorption energy in the rearranged structure": {"PBEsol": -5.415}}, "agreement_between_methods": ["The barrier for hopping along the step's foot spans 0.036 eV among these 3 methods, or 10% of their mean size.", "They disagree on the sign of the Ehrlich–Schwoebel barrier, by exchange.", "The adsorption energy at the step's foot spans 1.206 eV among these 3 methods, or 26% of their mean size.", "Of descent by a hop and descent by exchange, descent by exchange is lower in PBEsol, r²SCAN+rVV10 and RPBE."], "rates_per_second": {"about": "At 25, 100, 250 and 400 °C, for crossing one copy of that saddle from the site that its barrier counts from, by transition-state theory with no tunnelling or recrossing. Every method takes PBEsol's prefactors, which treat the adatom alone, on a held slab, as a quantum harmonic oscillator. The prefactors haven't been checked against measurements, and an error of 0.1 eV in a barrier changes a rate 49-fold at 25 °C and 5.6-fold at 400 °C.", "hopping on the terrace": {"prefactor": "2.0e12, 1.9e12, 1.9e12, 1.9e12 (from vibrations of 1.8, 4.1 and 5.4 THz at the site, and 3.9 and 5.1 THz across the saddle)", "PBEsol": "3.0e6, 4.4e7, 9.4e8, 5.2e9", "r²SCAN+rVV10": "4.6e7, 3.9e8, 4.5e9, 1.7e10", "RPBE": "2.3e7, 2.2e8, 3.0e9, 1.3e10", "fastest_over_slowest": "15, 8.8, 4.7, 3.3"}, "hopping along the step's foot": {"prefactor": "2.7e12, 2.7e12, 2.7e12, 2.7e12 (from vibrations of 2.6, 3.1 and 5.4 THz at the site, and 3.0 and 5.4 THz across the saddle)", "PBEsol": "6.5e5, 1.4e7, 4.5e8, 3.2e9", "r²SCAN+rVV10": "1.6e6, 2.9e7, 7.7e8, 4.8e9", "RPBE": "2.6e6, 4.2e7, 1.0e9, 5.9e9", "fastest_over_slowest": "4.1, 3.1, 2.2, 1.9"}, "descending by a hop": {"prefactor": "2.8e12, 2.8e12, 2.7e12, 2.7e12 (from vibrations of 1.9, 4.4 and 5.7 THz at the site, and 3.5 and 4.9 THz across the saddle)", "PBEsol": "7.8e-9, 1.0e-4, 5.3e0, 2.2e3", "r²SCAN+rVV10": "1.0e-6, 5.2e-3, 8.7e1, 1.9e4", "RPBE": "1.7e-5, 4.9e-2, 4.3e2, 6.5e4", "fastest_over_slowest": "2.2e3, 4.7e2, 81, 30"}, "descending by exchange": {"prefactor": "2.0e12, 1.9e12, 1.9e12, 1.9e12 (assumed to be that for hopping on the terrace, so these rates may be tenfold off or more)", "PBEsol": "2.8e8, 1.7e9, 1.3e10, 3.9e10", "r²SCAN+rVV10": "1.5e6, 2.6e7, 6.5e8, 3.8e9", "RPBE": "2.1e6, 3.3e7, 7.7e8, 4.4e9", "fastest_over_slowest": "1.8e2, 65, 20, 10"}}, "sites_and_saddles_in_PBEsol": {"terrace site": {"nearest_neighbours_A": "1 Nb at 2.35, 1 Nb at 2.36, 1 Nb at 2.70", "distance_beyond_the_edge's_row_A": -3.91, "height_over_the_edge's_row_A": 1.75, "most_displaced_atom_of_the_slab": "Nb, by 0.16 Å", "adatom's_Bader_charge_e": -0.49, "adatom's_Hirshfeld_moment_muB": 1.79, "cell's_moment_muB": 1.57, "change_in_the_work_function_eV": -0.13, "atoms_around_the_adatom_A": "Fe 0.00 0.00 0.00; Nb 1.04 0.94 -1.89; Nb -0.87 -1.70 -1.39; Nb -1.79 0.95 -1.79; Nb 1.93 -1.66 -1.32; Nb 0.07 -0.79 -3.85"}, "saddle on the terrace": {"energy_over_the_terrace_site_eV": 0.344, "nearest_neighbours_A": "1 Nb at 2.32, 1 Nb at 2.33", "distance_beyond_the_edge's_row_A": -3.83, "height_over_the_edge's_row_A": 1.84, "most_displaced_atom_of_the_slab": "Nb, by 0.24 Å", "adatom's_Bader_charge_e": -0.41, "adatom's_Hirshfeld_moment_muB": 2.16, "cell's_moment_muB": 1.88, "change_in_the_work_function_eV": -0.13, "adatom's_rough_share_of_the_motion_along_the_path": 0.94, "atoms_around_the_adatom_A": "Fe 0.00 0.00 0.00; Nb 0.53 -1.69 -1.50; Nb -0.46 1.07 -2.01; Nb -2.25 -1.55 -1.40; Nb 2.32 0.95 -1.85; Nb -3.28 1.02 -1.94; Nb 3.34 -1.65 -1.45"}, "site at the brink": {"energy_over_the_terrace_site_eV": -0.068, "nearest_neighbours_A": "1 Nb at 2.26, 1 Nb at 2.35", "distance_beyond_the_edge's_row_A": -1.12, "height_over_the_edge's_row_A": 1.65, "most_displaced_atom_of_the_slab": "Nb, by 0.15 Å", "adatom's_Bader_charge_e": -0.52, "adatom's_Hirshfeld_moment_muB": 1.43, "cell's_moment_muB": 1.19, "change_in_the_work_function_eV": -0.07, "atoms_around_the_adatom_A": "Fe 0.00 0.00 0.00; Nb -0.85 -1.55 -1.40; Nb 0.96 1.09 -1.85; Nb 1.94 -1.43 -1.31; Nb -1.86 1.08 -1.74; Nb 0.05 -0.69 -3.79"}, "saddle of the descent by a hop": {"energy_over_the_terrace_site_eV": 1.148, "nearest_neighbours_A": "1 Nb at 2.31, 1 Nb at 2.32", "distance_beyond_the_edge's_row_A": 0.81, "height_over_the_edge's_row_A": 1.56, "most_displaced_atom_of_the_slab": "Nb, by 0.14 Å", "adatom's_Bader_charge_e": -0.3, "adatom's_Hirshfeld_moment_muB": 2.35, "cell's_moment_muB": 2.01, "change_in_the_work_function_eV": -0.06, "adatom's_rough_share_of_the_motion_along_the_path": 0.93, "atoms_around_the_adatom_A": "Fe 0.00 0.00 0.00; Nb 1.47 0.52 -1.71; Nb -1.50 0.49 -1.70; Nb 0.44 3.02 -2.02; Nb 0.46 -1.42 -3.37; Nb -0.45 1.25 -4.01"}, "saddle of the descent by exchange": {"energy_over_the_terrace_site_eV": 0.16, "nearest_neighbours_A": "1 Nb at 2.14, 1 Nb at 2.43, 1 Nb at 2.47", "distance_beyond_the_edge's_row_A": -0.87, "height_over_the_edge's_row_A": 0.75, "most_displaced_atom_of_the_slab": "Nb, by 1.08 Å, with its neighbours 1 Fe at 2.14, 1 Nb at 2.49, 1 Nb at 2.79 Å", "adatom's_Bader_charge_e": -0.69, "adatom's_Hirshfeld_moment_muB": 1.1, "cell's_moment_muB": 1.05, "change_in_the_work_function_eV": 0.02, "adatom's_rough_share_of_the_motion_along_the_path": 0.68, "atoms_around_the_adatom_A": "Fe 0.00 0.00 0.00; Nb -0.30 -2.07 -0.47; Nb -1.41 1.69 -1.03; Nb 1.58 1.64 -0.96; Nb 2.49 -1.02 -0.53; Nb 0.52 -0.28 -2.74; Nb -3.18 -0.91 -0.60; Nb -2.30 -0.23 -2.90; Nb 1.58 -2.95 -2.34; Nb -1.44 -2.97 -2.49; Nb -0.40 2.42 -3.39"}, "site at the step's foot": {"energy_over_the_terrace_site_eV": -0.797, "nearest_neighbours_A": "1 Nb at 2.32, 1 Nb at 2.59, 1 Nb at 2.63, 1 Nb at 2.76", "distance_beyond_the_edge's_row_A": 2.49, "height_over_the_edge's_row_A": -0.32, "most_displaced_atom_of_the_slab": "Nb, by 0.13 Å", "adatom's_Bader_charge_e": -0.54, "adatom's_Hirshfeld_moment_muB": 2.01, "cell's_moment_muB": 1.72, "change_in_the_work_function_eV": 0.03, "atoms_around_the_adatom_A": "Fe 0.00 0.00 0.00; Nb 0.96 0.63 -2.02; Nb -0.89 2.43 -0.11; Nb -0.89 -2.02 -1.43; Nb -1.93 0.60 -1.88; Nb 1.84 2.40 -0.15; Nb 1.92 -2.00 -1.41; Nb 0.01 -1.13 -3.95; Nb -0.02 3.26 -2.52"}, "saddle along the step's foot": {"energy_over_the_terrace_site_eV": -0.405, "nearest_neighbours_A": "1 Nb at 2.26, 1 Nb at 2.55, 1 Nb at 2.60", "distance_beyond_the_edge's_row_A": 2.51, "height_over_the_edge's_row_A": -0.3, "most_displaced_atom_of_the_slab": "Nb, by 0.22 Å", "adatom's_Bader_charge_e": -0.52, "adatom's_Hirshfeld_moment_muB": 1.97, "cell's_moment_muB": 1.46, "change_in_the_work_function_eV": 0.04, "adatom's_rough_share_of_the_motion_along_the_path": 0.92, "atoms_around_the_adatom_A": "Fe 0.00 0.00 0.00; Nb -0.34 0.69 -2.12; Nb 0.61 2.48 -0.13; Nb 0.71 -2.02 -1.47; Nb 2.50 0.61 -1.84; Nb -2.06 -1.99 -1.42; Nb -2.14 2.48 -0.17; Nb -3.16 0.62 -1.93"}, "rearranged structure": {"energy_over_the_terrace_site_eV": -0.941, "nearest_neighbours_A": "1 Nb at 2.30, 1 Nb at 2.40, 1 Nb at 2.63, 1 Nb at 2.68, 1 Nb at 2.69, 1 Nb at 2.75", "distance_beyond_the_edge's_row_A": -0.01, "height_over_the_edge's_row_A": -0.26, "most_displaced_atom_of_the_slab": "Nb, by 2.30 Å, with its neighbours 1 Fe at 2.30, 1 Nb at 2.56, 1 Nb at 2.76, 1 Nb at 2.96, 1 Nb at 2.99 Å", "adatom's_Bader_charge_e": -0.83, "adatom's_Hirshfeld_moment_muB": 0.0, "change_in_the_work_function_eV": -0.14, "atoms_around_the_adatom_A": "Fe 0.00 0.00 0.00; Nb 0.58 -2.12 0.66; Nb 0.86 0.80 -2.10; Nb -1.07 -1.86 -1.53; Nb 2.67 -0.01 0.27; Nb -1.00 2.49 -0.14; Nb -2.74 0.02 0.21; Nb -1.98 0.81 -2.12; Nb 1.83 -1.83 -1.56; Nb 1.77 2.56 -0.13"}}, "clean_surface": {"work_function_eV": {"PBEsol": 4.31, "r²SCAN+rVV10": 4.35, "RPBE": 4.05}, "largest_Hirshfeld_moment_of_an_atom_muB": {"PBEsol": 0.0, "r²SCAN+rVV10": 0.54, "RPBE": 0.13}}, "free_atom": {"moment_muB": {"PBEsol": 4.0, "r²SCAN+rVV10": 4.0, "RPBE": 4.0}}, "notes_on_the_results": {"doubts": ["The search met a structure in which the atom has gone beneath the surface, or displaced or reacted with its atoms, and which is 0.14 eV lower in PBEsol. So any barriers are those of a metastable adatom, and the barrier to that structure, which wasn't calculated, may be lower.", "For the saddle of the descent by a hop, the program warned in r²SCAN+rVV10 that it couldn't confirm the electronic state as the lowest.", "The clean slab is magnetic in r²SCAN+rVV10 (up to 0.54 μB on an atom) and RPBE (up to 0.13 μB on an atom), but not in PBEsol. That magnetism may be an error of the functional, which its values then carry."]}, "run_times": ["r²SCAN+rVV10 relaxation of a bulk metal in the DFT code (1 atoms): 10 s on 8 vCPUs (AMD EPYC).", "r²SCAN+rVV10 relaxation of a clean slab (80 atoms): 3,319 s on 16 vCPUs (AMD EPYC).", "PBEsol relaxation of a bulk metal in the DFT code (1 atoms): 8 s on 8 vCPUs (AMD EPYC).", "PBEsol relaxation of a clean slab, 2 runs (80 atoms): 284 to 636 s each on 16 vCPUs (AMD EPYC).", "search for sites and paths on the learned potential PET-OMat-S v1.0.0 (81 atoms): 196 s on 8 vCPUs (AMD EPYC).", "PBEsol single points that steer the search in the DFT code, 8 runs (81 atoms): 12 to 24 s each on one H100.", "search for sites and paths on the learned potential PET-OMat-S v1.0.0, corrected to the DFT points so far, 4 runs (81 atoms): 168 to 501 s each on 8 vCPUs (AMD EPYC).", "PBEsol points that settle a minimum, and its search for lower states, in the DFT code, 5 runs (81 atoms): 38 to 58 s each on one H100.", "PBEsol points that settle a saddle, and its search for lower states, in the DFT code, 6 runs (81 atoms): 47 to 199 s each on one H100.", "PBEsol single point of a clean slab, with the search for lower states, in the DFT code (80 atoms): 527 s on 16 vCPUs (AMD EPYC).", "PBEsol states of a free atom in the DFT code (1 atoms): 20 s on 8 vCPUs (AMD EPYC).", "PBEsol single points for the adatom's vibrations in the DFT code, 6 runs (81 atoms): 38 to 51 s each on one H100.", "r²SCAN+rVV10 single point of a clean slab, with the search for lower states, in the DFT code (80 atoms): 101 s on one H100.", "r²SCAN+rVV10 states of a free atom in the DFT code (1 atoms): 74 s on 8 vCPUs (AMD EPYC).", "r²SCAN+rVV10 points that settle a minimum, and its search for lower states, in the DFT code, 3 runs (81 atoms): 135 to 184 s each on one H100.", "r²SCAN+rVV10 points that settle a saddle, and its search for lower states, in the DFT code, 5 runs (81 atoms): 109 to 492 s each on one H100.", "RPBE relaxation of a bulk metal in the DFT code (1 atoms): 8 s on 8 vCPUs (AMD EPYC).", "RPBE relaxation of a clean slab, 2 runs (80 atoms): 337 to 969 s each on 16 vCPUs (AMD EPYC).", "RPBE single point of a clean slab, with the search for lower states, in the DFT code (80 atoms): 1,396 s on 16 vCPUs (AMD EPYC).", "RPBE states of a free atom in the DFT code (1 atoms): 76 s on 8 vCPUs (AMD EPYC).", "RPBE points that settle a minimum, and its search for lower states, in the DFT code, 3 runs (81 atoms): 71 to 84 s each on one H100.", "RPBE points that settle a saddle, and its search for lower states, in the DFT code, 5 runs (81 atoms): 71 to 271 s each on one H100."]}